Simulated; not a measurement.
{"film": "amorphous In–Ga–Zn oxide (In:Ga:Zn = 1:4:1)", "defect": "one H in an oxygen vacancy", "series": "Single H atoms in oxygen vacancies in amorphous In–Ga–Zn oxide (In:Ga:Zn = 1:4:1), from site to site", "method": "Plane-wave PAW DFT in our DFT code, at the one k-point (¼, ¼, ¼) and at the film's own fixed lattice. r²SCAN found the structures, with the middle of a smooth cutoff at 330 eV in the searches and then at 540 eV. HSE06, DD-PBE0 and HISS are single points at those structures, at 510 eV. DD-PBE0 has 1/ε∞ = 0.294 of exact exchange, by the film's calculated ε∞, and HISS is a double range-separated hybrid. An even number of electrons was relaxed without spin, and then tested for a lower magnetic state in r²SCAN, but in the hybrids only at saddles with a narrow gap. \"HSE06, relaxed\" is no single point, but has each structure converged again in HSE06. At each charge DFT relaxed starting structures about the site, and for a full shell that stayed there a learned potential proposed more. The lowest form at the site was taken, which needn't be the lowest in the cell. Where hops were searched, it then settled, step by step, into any lower minimum that it reaches with its electrons kept, either over less than 0.2 eV or, if that minimum is no hop away, by a way no higher than its lowest hop. Values are for the settled form unless they say otherwise. Only forms with the H on metal were searched, and a hydroxyl beside trapped electrons may lie lower. Further electrons count as the defect's if a metal within 4.2 Å of the H has a good share of them, so their trap may be a new bond beside it. Some starts at −1 moved metals or an O by 1 to 3 Å to make room for one, and how fast such a form arises is unknown. The learned potential followed up only the first round of those starts, and only where that gave a new or lower form. A formation energy has the Fermi level at the conduction edge, counts O from ½O₂ and H from ½H₂ at rest, and has Kumagai and Oba's correction for a charge's images. A level (q/q′) is the Fermi level at which those charges tie. Levels are counted from the same method's conduction edge in the perfect cell, with its atoms at rest, so a negative one is in the gap and a positive one in the band. That edge is at Γ, from a 2×2×2 mesh. Electrons that spread over more than a quarter of the atoms are the band's, and give no value. Atoms' shares and charges, lengths and harmonic wavenumbers are r²SCAN's. A free energy adds the ideal gas and three modes for each atom that comes or goes, and no other change in the film's vibrations or edges. To see whether the glass itself had relaxed, each full shell's form was undone, with any missing O put back in the best of up to 25 holes. A form one hop away wasn't, and may include such a gain. It's the end of one of the lowest few hops, and others may end lower. In, Ga and Zn count as bonded to O within 2.65, 2.35 and 2.5 Å, and to H within 2.45, 2.2 and 2.25. A bond to O is broken or made if it passes that by 0.15 Å on both sides. Coordinates are in Å from the O, the vacant site, the H or the middle of two H.", "film's_making": "The film is modelled by 8 cubic, periodic and stoichiometric cells of 174 atoms, with no surface and no hydrogen of their own. A learned potential cooled each from a melt, at 10 K/ps from 1,900 to 700 K, at no pressure. r²SCAN relaxed the cells to zero pressure, though a cube keeps a shear stress of about 1 GPa, and aged them: it put a vacancy (neutral, and +2) or a proton at each O, or a hydride beside each metal atom, relaxed, undid that and relaxed again, and kept any form that was over 0.04 eV lower with no O–O or metal–metal bond. A wider search can still find lower ones. A sputtered or ALD film isn't made so, and its structure may differ.", "known_errors": "At 34 sites r²SCAN's search was repeated with twice the effort and another seed. Of their 60 forms, 49 kept their energy within 0.05 eV. Seven came out lower, by up to 0.4 eV (about 30% of r²SCAN's gap), and four higher, by up to 0.75. Forms in five compositions were relaxed again in cells eight times as large, in r²SCAN at the lower cutoff and with no new search. Some bare vacancies then gave their electrons to the band, and fell by 0.4 to 1.5 eV (30% of r²SCAN's gap or more), so the small cell can hold forms that a film wouldn't. They were all three neutral ones whose filled level lay within 0.3 eV of the conduction edge, three of 13 from there to 0.7, and seven of nine at +1 within 0.6, but none of 13 deeper forms. With electrons kept at the defect, 39 levels moved by 0.05 eV (root mean square; 4% of that gap), and 81 formation energies by 0.06, but 20 others, in which more than five atoms move over 0.5 Å, by 0.18 (15%). At the same structures, 16 r²SCAN levels differed in VASP by 0.04 eV, and 40 formation energies by 0.07 (root mean squares; 3 and 5% of the gap). From each method's conduction edge, 29 levels lay on average 0.57 eV higher in r²SCAN than in the RPA with G₀W₀'s edge, and 0.40 higher in HSE06 (19 and 14% of G₀W₀'s gap). DD-PBE0's and HISS's differed from the RPA's by 2 and 5% of it (root mean squares), though their gaps are 17% wider. Those tests were made before starts that rearrange the film were added at −1. With about twice the starts, that form's energy then stayed within 0.05 eV at 11 of 16 sites, fell at two, by up to 0.7 eV (about half of r²SCAN's gap), and rose at three, by up to 0.5. In cells eight times as large, 20 forms with two electrons trapped beside one H were relaxed again too. Five of the nine whose filled level lay over r²SCAN's conduction edge or within 0.3 eV of it gave them to the band, but none of 11 deeper ones. With their electrons kept, their levels moved by 0.05 eV (root mean square; 3% of r²SCAN's gap). ", "lab_check": "We found no measured thermodynamic level or formation energy of this defect in an amorphous film, so those and their trends with composition are unchecked. In crystalline ZnO, r²SCAN makes H on an O site a shallow donor, as is observed. Five of hydrogen's harmonic wavenumbers in crystalline ZnO and In₂O₃ were 5.3% from measured ones in r²SCAN (root mean square, with the stretches' anharmonicity taken out), which just misses our bar of 5%. This defect's two were 8% low and 5% high. HSE06's gap of amorphous InGaZnO₄ is 21% under measured ones, and DD-PBE0's and HISS's are 8 to 9% over.", "cell": {"atoms": "In12 Ga48 Zn12 O102", "side_Å": 12.8, "film's_density_g/cm³": 5.53}, "site": "cell 8, site 73 (InGa2), an O that was chosen at random, apart from its cell's others", "that_O_in_the_perfect_film": {"its_metals_(and_how_many_O_each_has)": "Ga at 1.81 Å (4 O), Ga at 1.91 Å (5 O), In at 2.12 Å (4 O)", "Bader_charge_e": -1.31, "electron's_potential_energy_over_the_mean_at_O_eV": 0.18, "atoms_within_3.5_Å_xyz": "O 0.00 0.00 0.00; Ga -1.71 -0.27 0.53; Ga 1.32 1.00 0.96; In 1.13 -0.48 -1.73; O 1.52 2.00 -0.73; O 2.52 -0.43 0.66; O 0.73 0.54 2.65; O -2.70 0.46 -0.86; O -2.11 -2.05 0.09; O -0.71 -0.93 -2.73; O -2.11 0.99 1.85; Ga -1.91 0.43 -2.58; Zn 1.84 -2.06 1.77; O 0.16 -2.96 1.70; O 2.10 -2.32 -1.53"}, "cell's_gap_eV": {"r²SCAN": 1.56, "HSE06": 2.76, "DD-PBE0": 3.91, "HISS": 3.7, "HSE06, relaxed": 2.81}, "calculated_static_permittivity_in_the_correction": 11.9, "charges": [{"charge": "+1", "starting_structures": "28", "hydrogen_is": "H on metal", "hydrogen": [{"nearest_O_Å": 2.521, "its_metals": "Ga at 1.59 Å (4 O)", "Bader_charge_e": -0.43}], "from_the_chosen_site_Å": 1.02, "film's_change": {"furthest_move": "O by 1.17 Å", "move_over_0.5_Å": "3 O, 1 Zn and 1 Ga", "bonds_broken": "1 In–O, 2 Ga–O and 1 Zn–O", "bonds_made": "3 Ga–O"}, "atoms_within_3.5_Å_xyz": "H 0.00 0.00 0.00; Ga -1.56 0.28 0.11; O -1.85 -1.60 -0.63; Ga 1.78 1.82 0.29; O 0.94 2.08 -1.29; O 1.25 1.35 1.94; O -1.53 1.92 1.15; In 1.70 0.24 -2.26; O 0.43 -2.63 1.04; O -2.22 1.13 -1.45; O -1.20 -0.56 2.61; O 2.92 0.50 -0.36; Ga -0.56 -2.94 -0.44; O -0.15 -0.27 -3.18; Zn 2.23 -2.27 1.16; In -0.67 1.49 3.00", "H's_wavenumbers_cm⁻¹": [1755, 850, 655], "formation_energy_eV": {"r²SCAN": 3.09, "HSE06": 3.09, "DD-PBE0": 3.56, "HISS": 3.56, "HSE06, relaxed": 3.14}, "of_which_the_images'_correction_in_r²SCAN_eV": 0.08, "to_add_for_a_free_energy_eV": {"for its O, against 0.2 bar of O₂": {"100 °C": -0.39}, "for its H, against 0.05 bar of H₂": {"100 °C": 0.32}, "note": "Those two gases can't be in equilibrium together. In H₂, water sets a far lower potential for O, which wasn't calculated."}}, {"charge": "0", "starting_structures": "7, of which 6 gave electrons to the conduction band", "hydrogen_is": "H on metal", "hydrogen": [{"nearest_O_Å": 2.483, "its_metals": "Ga at 1.57 Å (4 O)", "Bader_charge_e": -0.41}], "trapped_electrons": {"of_the_highest_filled_level": "Ga with 3 O has 37% (and gains 0.58 e)"}, "from_the_chosen_site_Å": 2.3, "film's_change": {"furthest_move": "O by 0.46 Å", "bonds_made": "1 Zn–O"}, "trapped_electrons'_Kohn–Sham_level_eV": {"r²SCAN": -0.69, "HSE06": -1.26, "DD-PBE0": -2.28, "HISS": -1.91, "HSE06, relaxed": -1.23}, "formation_energy_eV": {"r²SCAN": 5.15, "HSE06": 5.09, "DD-PBE0": 5.17, "HISS": 5.5, "HSE06, relaxed": 5.09}}, {"charge": "−1", "starting_structures": "64, of which 33 gave electrons to the conduction band, 2 went to another place or bonding and 5 trapped their charge elsewhere in the film", "hydrogen_is": "H on metal", "hydrogen": [{"nearest_O_Å": 2.52, "its_metals": "Ga at 1.57 Å (4 O)", "Bader_charge_e": -0.43}], "trapped_electrons": {"of_the_highest_filled_level": "Ga with 3 O has 27% (and gains 0.85 e), In with 5 O has 12% (and gains 0.33 e)", "closest_of_those_metals": "Ga–In at 2.91 Å, against 3.64 in the perfect film"}, "from_the_chosen_site_Å": 2.6, "film's_change": {"furthest_move": "Ga by 0.52 Å", "move_over_0.5_Å": "1 Ga", "bonds_made": "1 Zn–O"}, "atoms_within_3.5_Å_xyz": "H 0.00 0.00 0.00; Ga 1.25 -0.92 -0.21; O -2.05 -1.41 0.38; O -1.87 1.04 -1.49; O 1.57 -0.19 -2.08; O 0.93 -2.11 1.32; In -0.03 1.06 -2.56; O 2.80 0.04 0.17; Ga -2.88 0.10 -0.25; In -1.08 -1.46 2.29; O 1.35 2.14 1.51; O -0.79 0.55 2.82; Ga -1.31 -2.44 -1.13; O 0.58 2.78 -1.52; Ga 0.68 3.27 0.22", "H's_wavenumbers_cm⁻¹": [1878, 818, 636], "trapped_electrons'_Kohn–Sham_level_eV": {"r²SCAN": -0.85, "HSE06": -1.5, "DD-PBE0": -2.5, "HISS": -2.1, "HSE06, relaxed": -1.55}, "formation_energy_eV": {"r²SCAN": 4.87, "HSE06": 4.55, "DD-PBE0": 4.18, "HISS": 4.67, "HSE06, relaxed": 4.5}, "of_which_the_images'_correction_in_r²SCAN_eV": 0.1, "to_add_for_a_free_energy_eV": {"for its O, against 0.2 bar of O₂": {"100 °C": -0.39}, "for its H, against 0.05 bar of H₂": {"100 °C": 0.32}, "note": "Those two gases can't be in equilibrium together. In H₂, water sets a far lower potential for O, which wasn't calculated."}}], "level_(+1/−1)_from_the_conduction_edge_eV": {"r²SCAN": 0.89, "HSE06": 0.73, "DD-PBE0": 0.31, "HISS": 0.55, "HSE06, relaxed": 0.68}, "stable_charge_at_the_conduction_edge,_before_any_hop": {"r²SCAN": "+1", "HSE06": "+1", "DD-PBE0": "+1", "HISS": "+1", "HSE06, relaxed": "+1"}, "those_methods_agree_on_it": true, "formation_energy_of_this_site's_vacancy_with_no_H,_before_any_settling_elsewhere,_by_charge_eV": {"+2": {"r²SCAN": 3.03, "HSE06": 3.2, "DD-PBE0": 4.16, "HISS": 4.1, "HSE06, relaxed": 3.27}, "0": {"r²SCAN": 4.12, "HSE06": 3.93, "DD-PBE0": 4.04, "HISS": 4.42, "HSE06, relaxed": 3.94}}, "energy_of_filling_it_from_H₂,_for_each_H,_with_electrons_at_the_conduction_edge_eV": {"from charge 0 to +1": {"r²SCAN": -1.03, "HSE06": -0.84, "DD-PBE0": -0.48, "HISS": -0.86, "HSE06, relaxed": -0.8}, "from charge +2 to +1": {"r²SCAN": 0.05, "HSE06": -0.11, "DD-PBE0": -0.6, "HISS": -0.54, "HSE06, relaxed": -0.13}}, "note_on_the_runs": "A run of rough relaxations has up to four, with the time of all and the steps of the longest.", "run_times": ["rough r²SCAN relaxations of a search, in our DFT code, 13 runs (174 atoms): 40 to 503 s each on 8 vCPUs (AMD EPYC, Intel Xeon).", "relaxations with a learned potential, and not DFT, 2 runs (174 atoms): 6 s each on one shared H100.", "rough r²SCAN relaxations of a search, in our DFT code, 37 runs (174 atoms): 102 to 3,870 s each on 4 vCPUs (AMD EPYC, Intel Xeon).", "r²SCAN relaxation and single point, in our DFT code, 5 runs (174 atoms): 142 to 432 s each on 8 vCPUs (AMD EPYC, Intel Xeon).", "single points in HSE06, DD-PBE0, HISS, with the search for lower states, in our DFT code, 4 runs (174 atoms): 40 to 78 s each on one H100.", "HSE06 relaxation and single point, in our DFT code, 4 runs (174 atoms): 25 to 42 s each on one H100.", "r²SCAN force constants by finite differences, in our DFT code, 3 runs (174 atoms): 291 to 483 s each on 8 vCPUs (Intel Xeon).", "the molecule O₂ in each method, in our DFT code (2 atoms): 68 s on one H200.", "the molecule H₂ in each method, in our DFT code (2 atoms): 68 s on one H200.", "single points in r²SCAN, HSE06, DD-PBE0, HISS, with the search for lower states, in our DFT code (174 atoms): 137 s on one H100.", "single points in HSE06, with the search for lower states, in our DFT code (174 atoms): 43 s on one H100."]}